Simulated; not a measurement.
{"formula": "Ag4SnSb", "space_group": "P4mm", "property": "electric field gradients and quadrupole couplings", "method": {"name": "r²SCAN", "program": "dft", "known_error": "In our tests on 74 crystals, 83 quadrupole couplings of various elements lay typically 10% from the measured ones, and within 25% four times in five, though small ones can be far off."}, "notes": ["The gradients are for atoms at rest. Vzz is the tensor's principal value of largest size. A coupling is the size of eQVzz/h, for the isotope's tabulated quadrupole moment Q (Stone, IAEA, INDC(NDS)-0833, 2021). A site's number counts its element's sites in the structure's order.", "Spin–orbit coupling is left out, which can move the gradients at and beside Sn and Sb. In our tests it moved some heavy elements' by next to nothing, and Bi's in Bi₂Se₃ by over half."], "caution": "Some of these results are doubtful; see the notes after them.", "values": {"sites": {"Ag1": {"Vzz_1e21_V_per_m2": -0.74, "asymmetry": 0.03}, "Ag2": {"Vzz_1e21_V_per_m2": -2.61, "asymmetry": 0.0}, "Ag3": {"Vzz_1e21_V_per_m2": 1.23, "asymmetry": 0.77}, "Sn": {"Vzz_1e21_V_per_m2": -7.75, "asymmetry": 0.01}, "Sb": {"Vzz_1e21_V_per_m2": -3.96, "asymmetry": 0.01, "Vzz_axis": "along c (towards a neighbouring Ag)", "isotope": "121Sb", "quadrupole_coupling_size_MHz": 51.9, "highest_NQR_line_MHz": 15.6}}}, "structure": {"cell": {"a": 4.262, "c": 6.86}, "sites": [["Ag", "1a", 0, 0, 0], ["Ag", "1b", 0.5, 0.5, 0.4223], ["Ag", "2c", 0.5, 0, 0.7087], ["Sn", "1a", 0, 0, 0.408], ["Sb", "1b", 0.5, 0.5, 0.011]], "relaxed_in": "r²SCAN", "starting_structure": "a calculated one from the Alexandria database"}, "ground_state": {"method": "r²SCAN", "program": "dft", "energy_above_hull_meV_per_atom": 69, "magnetic_order": "none"}, "notes_on_the_results": {"notes": ["At Sb, a coarser mesh of k-points changes the gradient by 11%.", "By Löwdin's projections, Sb's p orbital along the axis of Vzz holds 1.29 electrons, and the two across it 1.24 each on average. These counts move charge from anions to cations, so they compare only between sites with like neighbours, and to about 0.03 electron. In our tests an imbalance of under 0.2 electron followed the gradient poorly.", "At Ag1, Ag2, Ag3 and Sn, a coarser mesh of k-points may change the gradient by up to a quarter, or by 0.04 × 10²¹ V/m² where it is small.", "The remaining notes are on the crystal's structure and ground state.", "The crystal's relaxation began in space group Pm with 6 atoms in the primitive cell, and ended within 0.03 Å of the higher symmetry of space group P4mm."]}, "run_times": {"this_property": ["r²SCAN single point with electric field gradients, 2 runs (6 atoms): 26 s (1,452 k-points) and 61 s (3,120 k-points) on 16 vCPUs (AMD EPYC).", "r²SCAN single point (6 atoms, 640 k-points): 56 s on 4 vCPUs (AMD EPYC).", "Together these used 27 vCPU-minutes."]}}